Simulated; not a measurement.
{"formula": "LiSr2Pt2Al", "space_group": "Ibam", "property": "orbital make-up of the electronic states", "method": {"name": "r²SCAN, with Löwdin's projections of the states", "program": "our DFT code", "known_error": "In our tests on 61 crystals, our DFT code and VASP agreed within 0.05 eV on a centre and 1 point on a share nine times in ten, but another choice of orbitals often changes a share by 10 to 60% of itself, and typically moves a centre by 0.1 eV, or by 0.3 for an early metal's d and 0.7 for a metal's p."}, "notes": ["Our DFT code projects the states on free atoms' orbitals, made orthogonal by Löwdin's method, and our own script averages over energy, so counts and shares are approximate.", "A shell's centre is the mean energy of the middle 80% of its filled states, over all its element's atoms, and its marks are the means around their 10% and 90% points. Its count includes its share of the bonds, so a formally empty shell has one too.", "Energies are from the Fermi level, and states are counted down to −12 eV, or −17 for Al 3p. A shell may have gaps between its marks, so its centre is a mean and needn't be a level. Weight in a distant band can pull a mark far out, and the centre too.", "Densities of states are of both spins, and are converged to about 5%, except beside narrow peaks and in dips. Those at the Fermi level are averaged over about 0.1 eV, so beside a steep edge they take in its tail.", "The rest of the states lies in shells that aren't named, such as most elements' outer s, or in no orbital, as between the atoms. Most metals' empty p shells aren't projected on, so their neighbours' counts and shares take in part of that weight.", "The empty d shell of Sr is projected on for the shares, and not for the counts.", "The d shell of Sr is wide enough to take in part of the neighbours' states, so its weight at the Fermi level can be too high.", "These states are calculated without spin–orbit coupling, which would split Pt 5d."], "structure": {"cell": {"a": 6.087, "b": 14.665, "c": 6.218}, "sites": [["Li", "4a", 0, 0, 0.25], ["Sr", "8j", 0.2325, 0.1695, 0], ["Pt", "8j", 0.2194, 0.4008, 0], ["Al", "4b", 0.5, 0, 0.25]], "relaxed_in": "r²SCAN", "starting_structure": "a calculated one from the Alexandria database"}, "values": {"filled_shells": {"Pt 5d": {"electrons_per_atom": 9.4, "centre_eV": -3.18, "lower_mark_eV": -4.1, "upper_mark_eV": -2.6}, "Al 3p": {"electrons_per_atom": 2.2, "centre_eV": -3.68, "lower_mark_eV": -5.9, "upper_mark_eV": -0.5}}, "states_at_the_fermi_level_per_eV_per_atom": 0.32, "mean_states_per_eV_per_atom_in_ranges_from_the_fermi_level": {"−1.5 to 0 eV": 0.37, "−0.3 to 0 eV": 0.3, "0 to 0.3 eV": 0.45, "0 to 1.5 eV": 0.56}, "shares_at_the_fermi_level_percent": {"Sr 4d": 32, "Al 3p": 24, "Pt 5d": 13, "the rest": 31}, "states_at_the_fermi_level_per_eV_per_atom_of_its_element": {"Sr 4d": 0.31, "Pt 5d": 0.12, "Al 3p": 0.47}}, "ground_state": {"method": "r²SCAN", "program": "our DFT code", "energy_above_hull_meV_per_atom": 0, "magnetic_order": "none"}, "notes_on_the_results": {"notes": ["Within 1.5 eV of the Fermi level the density of states, per eV and atom and averaged over about 0.1 eV, is highest (0.66) at +0.85 eV. Within 1.5 eV of the Fermi level it is lowest (0.26) at −0.10 eV.", "The remaining notes are on the crystal's structure and ground state.", "Spin–orbit coupling takes the ground state's density of states at the Fermi level from 0.32 to 0.24 per eV per atom."]}, "run_times": {"this_property": ["Our DFT code, r²SCAN single point with density of states, 2 runs (12 atoms, 7×7×7 k-mesh, 12×12×12 k-mesh for the density of states): 51 to 69 s each on 16 vCPUs (Intel Xeon).", "Of these, the runs added for the analysis of the shells (methods run: r²SCAN) used 18 vCPU-minutes.", "Of these, the runs added for the analysis of the Fermi level (methods run: r²SCAN) used 14 vCPU-minutes.", "A calculation may also rest on runs that weren't added for it."]}}